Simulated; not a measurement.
{"formula": "Bi2Si2O7", "space_group": "C2/m", "property": "point defect", "of": {"defect": "Sn on Bi's site"}, "method": {"name": "r²SCAN supercell at one k-point, searched from several starting structures in PBEsol, relaxed in VASP, given its energies by single points in our DFT code, corrected for its size, and set against HSE06's band edges", "program": "VASP 6.6.1 for the supercells' structures, with our DFT code for their energies, our DFT code for the band edges and the permittivity, and pydefect 0.10.1 for the correction", "known_error": "Twenty donors' levels were 0.15 eV from measured ones on average, but the seven deeper than 0.1 eV were 0.4 off and the worst 1.4; formation energies were 0.5 eV off for Schottky and Frenkel pairs, nearly all in halides, and a like calculation of neutral oxygen vacancies was 0.8 eV off. All those tests but the oxygen vacancies' had VASP's energies for the supercells, and not our DFT code's. The cells weren't relaxed again in our DFT code, which would usually change the energies only slightly."}, "notes": ["Charges from +1 to −1 were calculated, in a supercell of 88 atoms whose images lie 10.8 Å apart. There, at one mean-value k-point, away from Γ, VASP relaxed ten defect structures with PBEsol, and then, with r²SCAN, the best at each charge that the defect held. A relaxation stops, often at its first step in the second functional, once it is predicted to gain under 4 meV more in the first or 8 meV in the second, and that gain is counted. One that runs out of steps may have up to 50 meV left. The size correction (after Kumagai and Oba) uses a static permittivity of 11 to 26 by axis.", "Only the nearest neighbours are listed, so longer bonds may be left out. In such a compound of Bi, HSE06's gap may be too wide as well as too narrow, and the levels' depths err with it. The edges' error also passes into the formation energies of charged states, and of those with a shallow or localised carrier.", "The remaining notes are on the crystal's structure and ground state.", "With spin–orbit coupling a gap in r²SCAN is usually too narrow, so it needn't be nearer the real one than the gap without."], "caution": "Some of these results are doubtful; see the notes after them.", "structure": {"cell": {"a": 7.093, "b": 9.271, "c": 4.714, "beta": 99.98}, "sites": [["Bi", "4g", 0, 0.306, 0], ["Si", "4i", 0.2185, 0, 0.4285], ["O", "2c", 0, 0, 0.5], ["O", "4i", 0.3692, 0, 0.7355], ["O", "8j", 0.2503, 0.1455, 0.251]], "relaxed_in": "r²SCAN", "starting_structure": "a calculated one, made by putting other elements into a structure from the Materials Project or the Crystallography Open Database and relaxing it with the learned potential PET-OMat"}, "values": {"host_band_gap_eV": 3.48, "stable_charges": [1, -1], "transition_levels": [{"charges": "+1/-1", "above_valence_band_eV": 2.23, "below_conduction_band_eV": 1.26}], "formation_energy_with_fermi_level_at_valence_band_top_eV": {"+1": -1.66, "-1": 2.8}, "formation_energy_with_fermi_level_in_mid_gap_eV": 0.09, "growth_for_these_energies": {"favours_the_defect": "most", "chemical_potentials_from_elements_at_0_K_eV": {"Sn": -0.87, "Bi": 0.0}, "in_equilibrium_with": ["the phases into which the crystal would decompose, in its place", "elemental Bi", "solid SiO₂ from the Materials Project", "solid Bi₄Si₃O₁₂ from the Materials Project", "solid SnO₂ from the Materials Project"]}}, "ground_state": {"method": "r²SCAN", "program": "our DFT code", "energy_above_hull_meV_per_atom": 53, "magnetic_order": "none"}, "notes_on_the_results": {"notes": ["Aligned by the mean electrostatic potential, HSE06's valence-band top lies 0.52 eV below r²SCAN's, and its conduction-band bottom 0.23 eV above r²SCAN's, whose gap is 2.73 eV with the supercell's settings. These values leave out spin–orbit coupling, which narrows the ground state's gap by 0.46 eV. Unless it is said below, a deep level stays put while those edges move, so its depth changes by that edge's shift.", "The formation energies and levels are from single points in our DFT code with r²SCAN, at the same k-point, on the structures that VASP relaxed: the perfect cell's and the defect's at charges of +1, 0 and −1, and also as the trapped electron distorts it. The elements' energies are our DFT code's too, as the chemical potentials are. The structures, the spins and the orbitals that decide which states count are VASP's. So are r²SCAN's own gap and band edges above.", "The level (+1/−1) takes more than one electron at once (negative U), and there the charge 0 lies 0.25 eV higher with its electron self-trapped (and its self-interaction taken out).", "At a charge of −1, it has 4 O at 2.18 to 2.47 Å, where Bi had 6 O at 2.29 to 2.46 Å (of which 2 O are now 2.82 to 2.88 Å away). At a charge of +1, it has 6 O at 2.07 to 2.12 Å, where Bi had 6 O at 2.29 to 2.46 Å.", "These energies put the crystal 53 meV per atom above its competing phases of other formulas, so it is taken as level with them, which narrows the chemical potentials' range or fixes them.", "These further numbers aren't settled. The distortion that traps the electron costs 1.71 eV, so that its light would peak at 0.77 eV.", "With the Fermi level at the valence-band top, the formation energy is 0.82 eV at a charge of 0. By these runs that charge is never stable.", "O₂ is taken as no richer than at 1000 K and 1 bar, and all else is at 0 K. With the Fermi level less than 1.66 eV above the valence-band top, or less than 0.69 eV below the conduction-band bottom, its energy is below zero, so it would form until it had pushed the Fermi level back. No growth is in equilibrium with so unstable a crystal. Its own atoms' chemical potentials are on average 0.05 eV higher than those that are used, and one element's may be many times that, which would shift the formation energies, but not the levels.", "The remaining notes are on the crystal's structure and ground state.", "Without spin–orbit coupling, a wide gap in r²SCAN of an oxide of Bi is typically within about 10% of the measured edge of absorption."]}, "run_times": {"this_property": ["Our DFT code, r²SCAN single point, 6 runs: from 6 s (11 atoms, 75 k-points) to 86 s (88 atoms, 1 k-point) on 4 vCPUs (Intel Xeon), summing to 3.8 min.", "Our DFT code, HSE06 single point with band energies (11 atoms, 75 k-points, bands at 2 k-points): 27 s on 16 vCPUs (AMD EPYC).", "Our DFT code, r²SCAN single point with band energies (11 atoms, 128 k-points, bands at 4 k-points): 7 s on 4 vCPUs (Intel Xeon 6975P-C).", "Our DFT code, r²SCAN DFPT Γ-point phonons, permittivity and Born charges with their ground state (11 atoms, 96 k-points, further k-points of its own for the field's response): 25 s on 16 vCPUs (AMD EPYC).", "pydefect, finite-size charge corrections, 14 runs: 2 to 4 s each on 4 vCPUs (AMD EPYC), summing to 38 s.", "Our DFT code, r²SCAN single point with band energies (11 atoms, 128 k-points, bands at 18 k-points): 10 s on 4 vCPUs (Intel Xeon).", "Its runs, timed or not, include those on the perfect crystal, and any on an element, but not those behind its hull of competing phases."]}}